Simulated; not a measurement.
{"formula": "SrMgCoF6", "space_group": "P-31c", "property": "relaxed structure and formation energy", "method": {"name": "r²SCAN+U (U = 2.3 eV on Co)", "program": "dft", "known_error": "On oxides and halides with a U in our tests, it missed measured formation enthalpies by 0.03 eV per atom and volumes by 1% on average. Its competing phases and elements may have used any of our builds. Put on one zero, their energies agreed within 0.13 meV per atom in nine of ten, but about one magnetic run in fifty ended in another state."}, "notes": ["A learned potential took the relaxation's first steps, and DFT finished it. No distortion of lower symmetry was looked for, except any that an order of spins or orbitals brings, so the crystal may be unstable against one.", "The hull is built from a list of measured and predicted phases of these elements, in the same method. Most of those were relaxed by a learned potential and then loosely by DFT, which in a few left the potential's cell as it was.", "The energies of the metals with a U, and of O₂, F₂ and Cl₂, each have a shift that is fitted to measured formation enthalpies.", "In our tests on fluorides of Cr and Co, the method favoured the metal's higher valence by about 0.2 eV per metal atom, which bears on the energy above the hull.", "The formation energy is relative to fcc Sr (ferromagnetic in r²SCAN, unlike the real metal; the moments lower that metal by about 8 meV per Sr atom), hcp Mg, Co's fitted energy and F₂'s fitted energy.", "Our list of phases has no other structure of this formula, so none was compared.", "In our tests on five chlorides and bromides, the gap in r²SCAN with a U was up to 1.5 eV too narrow. We have tested no fluoride, whose gap may be several eV too narrow.", "r²SCAN+U can choose the wrong magnetic order, or give one to a crystal that really has none."], "caution": "Some of these results are doubtful; see the notes after them.", "values": {"formation_energy_eV_per_atom": -3.464, "energy_above_hull_meV_per_atom": 25, "band_gap_eV": 4.08, "gap_is_direct": false, "least_direct_gap_eV": 4.09, "density_g_per_cm3": 3.76, "volume_Å3_per_atom": 13.99, "magnetic_order": "ferromagnetic", "kind_of_order_is_decided_in_this_method": false, "net_moment_μB_per_formula_unit": 3.0, "dimensions_of_bonding": 3, "is_polar": false, "nearest_neighbours_Å": {"Mg–F": 1.99, "Co–F": 2.04, "Sr–F": 2.44}, "neighbours": {"Sr": "6 F at 2.44 Å [SrF₆ octahedron, angles 86 to 94°]", "Mg": "6 F at 1.99 Å [MgF₆ octahedron, angles 83 to 93°]", "Co": "6 F at 2.04 Å [CoF₆ octahedron, angles 80 to 94°]", "F": "1 Mg at 1.99 Å, 1 Co at 2.04 Å and 1 Sr at 2.44 Å"}, "shortest_distances_of_other_pairs_Å": {"Mg–Co": 3.06}, "lowest_mixture_of_other_formulas": [{"formula": "CoF2", "space_group": "P4_2/mnm", "share_of_atoms": 0.333, "formation_energy_eV_per_atom": -2.363, "structure_is_from": "the Materials Project"}, {"formula": "MgF2", "space_group": "P4_2/mnm", "share_of_atoms": 0.333, "formation_energy_eV_per_atom": -3.849, "structure_is_from": "the Materials Project"}, {"formula": "SrF2", "space_group": "Fm-3m", "share_of_atoms": 0.333, "formation_energy_eV_per_atom": -4.254, "structure_is_from": "the Materials Project"}], "energy_above_that_mixture_meV_per_atom": 25}, "structure": {"cell": {"a": 5.3, "c": 10.347}, "sites": [["Sr", "2b", 0, 0, 0], ["Mg", "2c", "1/3", "2/3", 0.25], ["Co", "2d", "2/3", "1/3", 0.25], ["F", "12i", 0.0083, 0.3667, 0.1446]], "relaxed_in": "r²SCAN+U (U = 2.3 eV on Co)", "before_relaxation": {"source": "a calculated one from the Alexandria database", "space_group": "P-31c", "cell": {"a": 5.366, "c": 10.445}, "sites": [["Sr", "2b", 0, 0, 0], ["Mg", "2c", "1/3", "2/3", 0.25], ["Co", "2d", "2/3", "1/3", 0.25], ["F", "12i", 0.0069, 0.3662, 0.1442]]}}, "notes_on_the_results": {"notes": ["The lowest orders that were compared lie within 1 meV per magnetic atom of each other, so in this method the crystal would order only below about 10 K, if at all, unless other pairs of spins couple more strongly.", "Through its 6 F, Sr shares corners with 6 Mg and 6 Co. Through its 6 F, Mg shares edges with 3 Co, and corners with 6 Sr. Through its 6 F, Co shares edges with 3 Mg, and corners with 6 Sr.", "The magnetic order is undecided, since the lowest states are too close to rank with confidence.", "Occupations of the d shells' natural orbitals, out of 1 for each spin, with U = 2.3 eV on Co: Co, majority 1.00 × 5 and minority 1.00 × 2, 0.09 × 2, 0.03.", "The electrons with a U may settle in several states, and this is the lowest that a search found in this cell.", "The band gap is indirect, from M to Γ. Both edges of the gap belong to the minority spin. The least direct gap within one spin lies at M."]}, "run_times": {"relaxation_and_ground_state": ["The learned potential PET-OMat, first guess at the structure, which DFT may not use (18 atoms): 9 s on 4 vCPUs (Intel Xeon).", "r²SCAN+U single point, 7 runs (spin-polarised): from 10 s (18 atoms, 32 k-points, light settings) to 15 s (36 atoms, 16 k-points, light settings) on 4 vCPUs (AMD EPYC), summing to 88 s.", "r²SCAN+U single point, 5 runs (spin-polarised): from 9 s (36 atoms, 16 k-points, light settings) to 23 s (18 atoms, 196 k-points) on 16 vCPUs (AMD EPYC), summing to 67 s.", "r²SCAN+U search for the lowest filling of the orbitals, 2 runs (18 atoms, 12 k-points, spin-polarised, light settings): 9 to 58 s each on 4 vCPUs (AMD EPYC).", "r²SCAN+U relaxation (18 atoms, 48 k-points, spin-polarised, 5 steps): 11 s on 16 vCPUs (AMD EPYC).", "r²SCAN+U single point (18 atoms, 32 k-points, light settings): 10 s on 4 vCPUs (AMD EPYC).", "r²SCAN+U single point with band energies, 2 runs (18 atoms, 196 k-points, spin-polarised): 16 s (bands at 37 k-points) and 16 s (bands at 21 k-points) on 16 vCPUs (AMD EPYC).", "Together these used 41 vCPU-minutes."]}}